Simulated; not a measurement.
{"formula": "Li2ZrF6", "space_group": "P-31m", "property": "elastic stiffness", "method": {"name": "r²SCAN, from the stresses under strains of about 1% with the atoms relaxed, at 0 K", "program": "dft", "known_error": "In our tests of r²SCAN on semiconductors and insulators without moments, the bulk modulus was typically 6% from the measured one (167 crystals), and the shear modulus 4%, mostly too high (57)."}, "notes": ["The constants are the independent ones, in Voigt's notation, with x along a and y in the plane of a and b.", "The first three moduli are a polycrystal's, as Hill's means of Reuss's and Voigt's bounds, and they give the sound speeds and the Debye temperature. The hydrostatic bulk modulus is a single crystal's, in the limit of zero pressure. The minimum conductivity is Cahill's estimate of what vibrations alone would carry in the same solid fully disordered, at high temperature, and isn't the crystal's.", "An elastically stable crystal can still have unstable vibrations.", "The remaining notes are on the crystal's structure and ground state.", "The gap of a halide in r²SCAN is typically 25 to 35% too narrow, by our tests."], "values": {"bulk_modulus_GPa": 66.1, "shear_modulus_GPa": 41.5, "young_modulus_GPa": 103, "poisson_ratio": 0.24, "elastically_stable": true, "elastic_constants_GPa": {"C11": 109, "C12": 33.1, "C13": 47.2, "C33": 126, "C44": 52.7, "C15": -10.2}, "density_g_per_cm3": 3.69, "hydrostatic_bulk_modulus_GPa": 65.5, "bulk_modulus_bounds_GPa": [65.5, 66.6], "shear_modulus_bounds_GPa": [39.8, 43.1], "universal_anisotropy_index": 0.43, "bulk_over_shear_modulus": 1.59, "young_moduli_along_x_y_z_GPa": [85.9, 85.9, 95.1], "linear_compressibilities_along_x_y_z_per_TPa": [5.87, 5.87, 3.52], "longitudinal_sound_speed_km_per_s": 5.73, "transverse_sound_speed_km_per_s": 3.35, "mean_sound_speed_km_per_s": 3.72, "debye_temperature_K": 498, "minimum_lattice_thermal_conductivity_W_per_m_K": 1.4}, "structure": {"cell": {"a": 4.951, "c": 4.642}, "sites": [["Li", "2c", "1/3", "2/3", 0], ["Zr", "1b", 0, 0, 0.5], ["F", "6k", 0.3304, 0, 0.2431]], "relaxed_in": "r²SCAN", "starting_structure": "a measured one from the Crystallography Open Database"}, "ground_state": {"method": "r²SCAN", "program": "dft", "energy_above_hull_meV_per_atom": 0, "magnetic_order": "none"}, "run_times": {"this_property": ["r²SCAN relaxation in a fixed cell for the elastic constants, 5 runs (9 atoms, 252 k-points): from 8 s (1 step) to 22 s (4 steps) on 4 vCPUs, summing to 73 s."]}}